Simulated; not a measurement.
{"formula": "Ba3Mn2O8", "space_group": "R-3m", "property": "effective masses", "method": {"name": "r²SCAN+U without spin–orbit coupling or phonons, as the bare bands' conductivity masses, averaged over each edge's carriers at 300 K", "program": "The DFT code and BoltzTraP2 26.3.1"}, "notes": ["A carrier's mass is the harmonic mean over directions.", "The distance to the next band is the least at one k-point, among the states within 0.1 eV of the edge.", "The moments are held in their order, which a real crystal may have lost at 300 K. Another order, even of nearly the same energy, can halve or double a heavy mass.", "These masses can depend strongly on the U, and with the same U two codes differed by a quarter in one of our tests. Real carriers in such a crystal may hop as small polarons, which are left out.", "Coordinates of k are in the reciprocal axes of the conventional cell.", "The remaining notes are on the crystal's structure and ground state.", "In our tests on oxides, the gap in r²SCAN with a U missed measured ones by 0.5 eV on average, and was about as often too wide as too narrow.", "r²SCAN+U can choose the wrong magnetic order, or give one to a crystal that really has none."], "caution": "Some of these results are doubtful; see the notes after them.", "structure": {"cell": {"a": 5.718, "c": 21.439}, "sites": [["Ba", "3a", 0, 0, 0], ["Ba", "6c", 0, 0, 0.2069], ["Mn", "6c", 0, 0, 0.4071], ["O", "6c", 0, 0, 0.329], ["O", "18h", 0.1608, 0.8392, 0.5657]], "relaxed_in": "r²SCAN+U (U = 1.7 eV on Mn)", "starting_structure": "a measured one from the Crystallography Open Database"}, "values": {"electron_mass_mₑ": 3.0, "electron_masses_by_direction_mₑ": {"in the ab plane": 2.4, "along c": 5.9}, "electron_density_of_states_mass_mₑ": 7.9, "effective_density_of_conduction_states_at_300_K_per_cm3": 5.6e+20, "conduction_bottom_at": "near k = (0, 0.54, 0.52)", "distance_to_the_next_conduction_band_of_its_spin_eV": 0.26, "hole_mass_mₑ": 8.1, "hole_masses_by_direction_mₑ": {"in the ab plane": 7.1, "along c": 12}, "hole_density_of_states_mass_mₑ": 11, "effective_density_of_valence_states_at_300_K_per_cm3": 8.7e+20, "valence_top_at": "zone-boundary point k = (0.5, 0, 0.5)", "distance_to_the_next_valence_band_of_its_spin_eV": 0.13}, "ground_state": {"method": "r²SCAN+U", "program": "dft", "energy_above_hull_meV_per_atom": 0, "magnetic_order": "antiferromagnetic"}, "notes_on_the_results": {"on_the_method": {"known_error": "We have no test on magnets or on bands as narrow as its holes', whose masses depend strongly on the functional and the U, and whose real carriers often hop as small polarons."}}, "run_times": {"this_property": ["r²SCAN+U single point with band energies, 5 runs (13 atoms, 196 k-points, spin-polarised): from 27 s (bands at 32 k-points) to 39 s (bands at 320 k-points) on 16 vCPUs, summing to 2.9 min.", "r²SCAN+U single point with band energies (13 atoms, 196 k-points, bands at 1 k-point, spin-polarised): 60 s on 4 vCPUs (Intel Xeon).", "BoltzTraP2, band interpolation and Boltzmann transport (13 atoms, 10 bands, 333 irreducible k-points): 6 s on 4 vCPUs (AMD EPYC).", "Together these used 51 vCPU-minutes."]}}